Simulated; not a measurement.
{"formula": "CsSnCl3", "space_group": "Pm-3m", "property": "relaxed structure and ground state", "method": {"name": "r²SCAN+rVV10", "program": "dft", "spin_orbit_shift_from": {"band gap": "r²SCAN+rVV10+SOC", "formation energy": "r²SCAN+rVV10+SOC"}, "in_general": "The crystal is relaxed with density functional theory in a plane-wave PAW code, using r²SCAN+rVV10, with spin. That is r²SCAN, a meta-GGA functional, with the nonlocal rVV10 term for dispersion forces. DFT starts from a learned potential's guess (PET-MAD or PET-OMat) where that lies near the starting structure, and from the starting structure too where the guess goes far. A few collinear magnetic orders are tried wherever a moment survives, and the relaxation keeps the starting symmetry unless such an order lowers it. All this is at 0 K, for perfectly ordered crystals, without zero-point energy, spin–orbit coupling or a Hubbard U."}, "values": {"volume_Å3_per_atom": 33.65, "density_g_per_cm3": 3.53, "formation_energy_eV_per_atom": -1.697, "cohesive_energy_eV_per_atom": 3.33, "band_gap_eV": 0.81, "least_direct_gap_eV": 0.81, "formation_energy_with_spin_orbit_eV_per_atom": -1.691, "band_gap_with_spin_orbit_eV": 0.46, "magnetic_order": "none"}, "structure": {"cell": {"a": 5.521}, "sites": [["Cs", "1a", 0, 0, 0], ["Sn", "1b", 0.5, 0.5, 0.5], ["Cl", "3c", 0, 0.5, 0.5]], "relaxed_in": "r²SCAN+rVV10", "starting_structure": "a calculated one from the Materials Project", "before_relaxation": {"space_group": "Pm-3m", "cell": {"a": 5.565}, "sites": [["Cs", "1a", 0, 0, 0], ["Sn", "1b", 0.5, 0.5, 0.5], ["Cl", "3c", 0, 0.5, 0.5]]}}, "notes_on_the_results": {"notes": ["Relaxed CsSnCl₃: space group Pm-3m, 5 atoms in the primitive cell, 33.65 Å³ per atom, 3.53 g/cm³", "Neighbours: Cs has 12 Cl at 3.90 Å [CsCl₁₂ cuboctahedron]. Sn has 6 Cl at 2.76 Å [SnCl₆ octahedron]. Cl has 2 Sn at 2.76 Å (180° apart) and 4 Cs at 3.90 Å.", "Formation energy: −1.697 eV per atom, from bcc Cs (space group Im-3m), grey Sn (space group Fd-3m) and Cl₂ molecules.", "Magnetism: no moments survive from a start with parallel spins.", "Band gap (r²SCAN+rVV10): 0.81 eV, direct, at R.", "Band gap in r²SCAN+rVV10, with spin–orbit coupling: 0.46 eV, against 0.81 eV without it. With it the gap is direct, or nearly so.", "In r²SCAN+rVV10 the coupling raises the formation energy by 0.006 eV per atom, to −1.691."]}, "run_times": {"this_calculation": ["r²SCAN+rVV10 single point, 3 runs (5 atoms): from 4 s (5×5×5 k-mesh) to 6 s (256 k-points) on 4 vCPUs, summing to 16 s.", "r²SCAN+rVV10 relaxation (5 atoms, 108 k-points, 5 steps): 8 s on 4 vCPUs (Intel Xeon 6975P-C).", "r²SCAN+rVV10 single point with band energies, 2 runs (5 atoms, 128 k-points): 7 s (bands at 48 k-points) and 8 s (bands at 2 k-points) on 4 vCPUs (Intel Xeon).", "r²SCAN+rVV10+SOC single point with band energies (5 atoms, 5×5×5 k-mesh, bands at 6 k-points): 7 s on 4 vCPUs (Intel Xeon 6975P-C).", "r²SCAN+rVV10+SOC single point with band energies (5 atoms, 5×5×5 k-mesh, with a search for the band edges over many further k-points): 3 s on one H100 GPU.", "Together these used 3.1 vCPU-minutes and 3 s of an H100."]}}